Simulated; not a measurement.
{"series": "Core levels of the products of the adsorption of ZnEt2 on the close-packed faces of bare metals", "what_changes": "the metal", "about": "These values are gathered from the members' own records, and the series may have further members that aren't given here. A pair of members is compared in the methods that have both. The methods disagree on it if two put it in opposite orders, each by more than any stated margin, and it's otherwise too close to tell if one is within that margin. Signs are counted likewise. A percentage is null where the mean size is within the margin. Agreement between methods doesn't show that they're right.", "quantities": [{"quantity": "Zn 2p3/2 binding energy from the Fermi level, in eV", "methods_and_checks": ["Plane-wave PAW DFT in VASP 6.6.1, as the difference of total energies with and without a core hole, corrected on a surface for the hole's periodic images. Each functional takes the same structure, which r²SCAN+rVV10 in our DFT code relaxed, mostly from a learned potential's proposal. Each element's binding energies are tied to one measured line, so the functionals' agreement on their size shows little, and it's their changes between members that test them. The runs have a frozen core, and on our test molecules r²SCAN's 2p shifts of Al, Si, P and S were on average 6 to 7% larger than all-electron PySCF's, by up to 0.6 eV, and some metals' were off by as large a share or more. A small shift whose initial- and final-state parts nearly cancel can be off by a larger one. A member with unlike atoms of an element gives the sort that its note names. Unless the quantity names an element, that atom can be of another element from one member to the next, as the one that binds comes first. Outside metals each face has its own zero, its vacuum level, so a change of binding energy between faces includes that of their potentials, and spectra wouldn't show it as it stands. Members can differ in their site and coverage, and their own records have the known errors."], "members": [{"member": "bare Al(111)", "note": "2p3/2 of Zn in C2H5Zn, bonded to C, and to 3 Al of the surface; its sort is unchecked against measurements", "r²SCAN": 1021.39, "RPBE": 1021.41, "PBEsol": 1021.42}, {"member": "bare Cu(111)", "note": "2p3/2 of Zn in C2H5Zn, bonded to C, and to 3 Cu of the surface; its sort is unchecked against measurements", "r²SCAN": 1021.26, "RPBE": 1021.29, "PBEsol": 1021.26}, {"member": "bare Rh(111)", "note": "2p3/2 of Zn in C2H5Zn, bonded to C, and to 3 Rh of the surface; its sort is unchecked against measurements", "r²SCAN": 1020.75, "RPBE": 1020.78, "PBEsol": 1020.75}, {"member": "bare Ta(110)", "note": "2p3/2 of Zn in C2H5Zn, bonded to C, and to 3 Ta of the surface; its sort is unchecked against measurements", "r²SCAN": 1021.09, "RPBE": 1021.14, "PBEsol": 1021.13}, {"member": "bare W(110)", "note": "2p3/2 of Zn in C2H5Zn, bonded to C, and to 3 W of the surface; its sort is unchecked against measurements", "r²SCAN": 1020.95, "RPBE": 1020.99, "PBEsol": 1020.99}, {"member": "bare Ir(111)", "note": "2p3/2 of Zn in C2H5Zn, bonded to C, and to 3 Ir of the surface; its sort is unchecked against measurements", "r²SCAN": 1020.73, "RPBE": 1020.78, "PBEsol": 1020.77}], "agreement": {"margin": 0.1, "all methods": {"on_each_member's_sign": {"agree": 6, "disagree": 0}, "on_each_pair's_order": {"agree": 14, "disagree": 0, "too_close_to_tell": 1}}, "RPBE against r²SCAN": {"on_each_member's_sign": {"agree": 6, "disagree": 0}, "on_each_pair's_order": {"agree": 14, "disagree": 0, "too_close_to_tell": 1}, "mean_difference": 0.0367, "mean_absolute_difference_as_percent_of_the_mean_size": 0.0, "mean_absolute_difference_in_changes_between_members_as_percent_of_their_mean_size": 4.4}, "PBEsol against r²SCAN": {"on_each_member's_sign": {"agree": 6, "disagree": 0}, "on_each_pair's_order": {"agree": 14, "disagree": 0, "too_close_to_tell": 1}, "mean_difference": 0.025, "mean_absolute_difference_as_percent_of_the_mean_size": 0.0, "mean_absolute_difference_in_changes_between_members_as_percent_of_their_mean_size": 6.6}}}, {"quantity": "shift from free ZnEt2's Zn bonded to 2 C, in eV", "methods_and_checks": ["Plane-wave PAW DFT in VASP 6.6.1, as the difference of total energies with and without a core hole, corrected on a surface for the hole's periodic images. Each functional takes the same structure, which r²SCAN+rVV10 in our DFT code relaxed, mostly from a learned potential's proposal. Each element's binding energies are tied to one measured line, so the functionals' agreement on their size shows little, and it's their changes between members that test them. The runs have a frozen core, and on our test molecules r²SCAN's 2p shifts of Al, Si, P and S were on average 6 to 7% larger than all-electron PySCF's, by up to 0.6 eV, and some metals' were off by as large a share or more. A small shift whose initial- and final-state parts nearly cancel can be off by a larger one. A member with unlike atoms of an element gives the sort that its note names. Unless the quantity names an element, that atom can be of another element from one member to the next, as the one that binds comes first. Outside metals each face has its own zero, its vacuum level, so a change of binding energy between faces includes that of their potentials, and spectra wouldn't show it as it stands. Members can differ in their site and coverage, and their own records have the known errors."], "members": [{"member": "bare Al(111)", "note": "2p3/2 of Zn in C2H5Zn, bonded to C, and to 3 Al of the surface; counted from free ZnEt2's Zn bonded to 2 C; its sort is unchecked against measurements", "r²SCAN": -2.96, "RPBE": -2.91, "PBEsol": -2.85}, {"member": "bare Cu(111)", "note": "2p3/2 of Zn in C2H5Zn, bonded to C, and to 3 Cu of the surface; counted from free ZnEt2's Zn bonded to 2 C; its sort is unchecked against measurements", "r²SCAN": -2.31, "RPBE": -2.37, "PBEsol": -2.18}, {"member": "bare Rh(111)", "note": "2p3/2 of Zn in C2H5Zn, bonded to C, and to 3 Rh of the surface; counted from free ZnEt2's Zn bonded to 2 C; its sort is unchecked against measurements", "r²SCAN": -2.54, "RPBE": -2.53, "PBEsol": -2.33}, {"member": "bare Ta(110)", "note": "2p3/2 of Zn in C2H5Zn, bonded to C, and to 3 Ta of the surface; counted from free ZnEt2's Zn bonded to 2 C; its sort is unchecked against measurements", "r²SCAN": -2.44, "RPBE": -2.48, "PBEsol": -2.35}, {"member": "bare W(110)", "note": "2p3/2 of Zn in C2H5Zn, bonded to C, and to 3 W of the surface; counted from free ZnEt2's Zn bonded to 2 C; its sort is unchecked against measurements", "r²SCAN": -2.55, "RPBE": -2.6, "PBEsol": -2.46}, {"member": "bare Ir(111)", "note": "2p3/2 of Zn in C2H5Zn, bonded to C, and to 3 Ir of the surface; counted from free ZnEt2's Zn bonded to 2 C; its sort is unchecked against measurements", "r²SCAN": -2.13, "RPBE": -2.14, "PBEsol": -1.95}], "agreement": {"margin": 0.1, "all methods": {"on_each_member's_sign": {"agree": 6, "disagree": 0}, "on_each_pair's_order": {"agree": 13, "disagree": 0, "too_close_to_tell": 2}}, "RPBE against r²SCAN": {"on_each_member's_sign": {"agree": 6, "disagree": 0}, "on_each_pair's_order": {"agree": 13, "disagree": 0, "too_close_to_tell": 2}, "mean_difference": -0.0167, "mean_absolute_difference_as_percent_of_the_mean_size": 1.5, "mean_absolute_difference_in_changes_between_members_as_percent_of_their_mean_size": 15.3}, "PBEsol against r²SCAN": {"on_each_member's_sign": {"agree": 6, "disagree": 0}, "on_each_pair's_order": {"agree": 13, "disagree": 0, "too_close_to_tell": 2}, "mean_difference": 0.135, "mean_absolute_difference_as_percent_of_the_mean_size": 5.4, "mean_absolute_difference_in_changes_between_members_as_percent_of_their_mean_size": 17.9}}}, {"quantity": "C 1s binding energy from the Fermi level, in eV", "methods_and_checks": ["Plane-wave PAW DFT in VASP 6.6.1, as the difference of total energies with and without a core hole, corrected on a surface for the hole's periodic images. Each functional takes the same structure, which r²SCAN+rVV10 in our DFT code relaxed, mostly from a learned potential's proposal. Each element's binding energies are tied to one measured line, so the functionals' agreement on their size shows little, and it's their changes between members that test them. The runs have a frozen core, and on our test molecules r²SCAN's 2p shifts of Al, Si, P and S were on average 6 to 7% larger than all-electron PySCF's, by up to 0.6 eV, and some metals' were off by as large a share or more. A small shift whose initial- and final-state parts nearly cancel can be off by a larger one. A member with unlike atoms of an element gives the sort that its note names. Unless the quantity names an element, that atom can be of another element from one member to the next, as the one that binds comes first. Outside metals each face has its own zero, its vacuum level, so a change of binding energy between faces includes that of their potentials, and spectra wouldn't show it as it stands. Members can differ in their site and coverage, and their own records have the known errors."], "members": [{"member": "bare Al(111)", "note": "1s of C in C2H5, bonded to 2 H and C, and to Al of the surface; its sort is unchecked against measurements", "r²SCAN": 283.11, "RPBE": 283.19, "PBEsol": 283.28}, {"member": "bare Cu(111)", "note": "1s of C in C2H5, bonded to 2 H and C, and to 3 Cu of the surface; its sort is unchecked against measurements", "r²SCAN": 283.66, "RPBE": 283.76, "PBEsol": 283.84}, {"member": "bare Rh(111)", "note": "1s of C in C2H5, bonded to 2 H and C, and to 2 Rh of the surface; its sort is unchecked against measurements", "r²SCAN": 283.86, "RPBE": 283.93, "PBEsol": 284.0}, {"member": "bare Ta(110)", "note": "1s of C in C2H5, bonded to 2 H and C, and to 3 Ta of the surface; its sort is unchecked against measurements", "r²SCAN": 284.54, "RPBE": 284.58, "PBEsol": 284.66}, {"member": "bare W(110)", "note": "1s of C in C2H5, bonded to 2 H and C, and to 3 W of the surface; its sort is unchecked against measurements", "r²SCAN": 284.81, "RPBE": 284.86, "PBEsol": 284.94}, {"member": "bare Ir(111)", "note": "1s of C in C2H5, bonded to 2 H and C, and to Ir of the surface; its sort is unchecked against measurements", "r²SCAN": 282.85, "RPBE": 282.96, "PBEsol": 283.0}], "agreement": {"margin": 0.1, "all methods": {"on_each_member's_sign": {"agree": 6, "disagree": 0}, "on_each_pair's_order": {"agree": 15, "disagree": 0}}, "RPBE against r²SCAN": {"on_each_member's_sign": {"agree": 6, "disagree": 0}, "on_each_pair's_order": {"agree": 15, "disagree": 0}, "mean_difference": 0.075, "mean_absolute_difference_as_percent_of_the_mean_size": 0.0, "mean_absolute_difference_in_changes_between_members_as_percent_of_their_mean_size": 3.6}, "PBEsol against r²SCAN": {"on_each_member's_sign": {"agree": 6, "disagree": 0}, "on_each_pair's_order": {"agree": 15, "disagree": 0}, "mean_difference": 0.148, "mean_absolute_difference_as_percent_of_the_mean_size": 0.1, "mean_absolute_difference_in_changes_between_members_as_percent_of_their_mean_size": 3.0}}}, {"quantity": "shift from free ZnEt2's C bonded to 2 H, C and Zn, in eV", "methods_and_checks": ["Plane-wave PAW DFT in VASP 6.6.1, as the difference of total energies with and without a core hole, corrected on a surface for the hole's periodic images. Each functional takes the same structure, which r²SCAN+rVV10 in our DFT code relaxed, mostly from a learned potential's proposal. Each element's binding energies are tied to one measured line, so the functionals' agreement on their size shows little, and it's their changes between members that test them. The runs have a frozen core, and on our test molecules r²SCAN's 2p shifts of Al, Si, P and S were on average 6 to 7% larger than all-electron PySCF's, by up to 0.6 eV, and some metals' were off by as large a share or more. A small shift whose initial- and final-state parts nearly cancel can be off by a larger one. A member with unlike atoms of an element gives the sort that its note names. Unless the quantity names an element, that atom can be of another element from one member to the next, as the one that binds comes first. Outside metals each face has its own zero, its vacuum level, so a change of binding energy between faces includes that of their potentials, and spectra wouldn't show it as it stands. Members can differ in their site and coverage, and their own records have the known errors."], "members": [{"member": "bare Al(111)", "note": "1s of C in C2H5, bonded to 2 H and C, and to Al of the surface; counted from free ZnEt2's C bonded to 2 H, C and Zn; its sort is unchecked against measurements", "r²SCAN": -2.27, "RPBE": -2.28, "PBEsol": -2.23}, {"member": "bare Cu(111)", "note": "1s of C in C2H5, bonded to 2 H and C, and to 3 Cu of the surface; counted from free ZnEt2's C bonded to 2 H, C and Zn; its sort is unchecked against measurements", "r²SCAN": -0.94, "RPBE": -1.06, "PBEsol": -0.85}, {"member": "bare Rh(111)", "note": "1s of C in C2H5, bonded to 2 H and C, and to 2 Rh of the surface; counted from free ZnEt2's C bonded to 2 H, C and Zn; its sort is unchecked against measurements", "r²SCAN": -0.46, "RPBE": -0.54, "PBEsol": -0.32}, {"member": "bare Ta(110)", "note": "1s of C in C2H5, bonded to 2 H and C, and to 3 Ta of the surface; counted from free ZnEt2's C bonded to 2 H, C and Zn; its sort is unchecked against measurements", "r²SCAN": -0.02, "RPBE": -0.19, "PBEsol": -0.07}, {"member": "bare W(110)", "note": "1s of C in C2H5, bonded to 2 H and C, and to 3 W of the surface; counted from free ZnEt2's C bonded to 2 H, C and Zn; its sort is unchecked against measurements", "r²SCAN": 0.27, "RPBE": 0.11, "PBEsol": 0.24}, {"member": "bare Ir(111)", "note": "1s of C in C2H5, bonded to 2 H and C, and to Ir of the surface; counted from free ZnEt2's C bonded to 2 H, C and Zn; its sort is unchecked against measurements", "r²SCAN": -1.05, "RPBE": -1.13, "PBEsol": -0.97}], "agreement": {"margin": 0.1, "all methods": {"on_each_member's_sign": {"agree": 5, "disagree": 0, "too_close_to_tell": 1}, "on_each_pair's_order": {"agree": 14, "disagree": 0, "too_close_to_tell": 1}}, "RPBE against r²SCAN": {"on_each_member's_sign": {"agree": 5, "disagree": 0, "too_close_to_tell": 1}, "on_each_pair's_order": {"agree": 14, "disagree": 0, "too_close_to_tell": 1}, "mean_difference": -0.103, "mean_absolute_difference_as_percent_of_the_mean_size": 12.4, "mean_absolute_difference_in_changes_between_members_as_percent_of_their_mean_size": 6.6}, "PBEsol against r²SCAN": {"on_each_member's_sign": {"agree": 5, "disagree": 0, "too_close_to_tell": 1}, "on_each_pair's_order": {"agree": 15, "disagree": 0}, "mean_difference": 0.045, "mean_absolute_difference_as_percent_of_the_mean_size": 8.6, "mean_absolute_difference_in_changes_between_members_as_percent_of_their_mean_size": 8.3}}}, {"quantity": "shift from free ZnEt2's C bonded to 3 H and C, in eV", "methods_and_checks": ["Plane-wave PAW DFT in VASP 6.6.1, as the difference of total energies with and without a core hole, corrected on a surface for the hole's periodic images. Each functional takes the same structure, which r²SCAN+rVV10 in our DFT code relaxed, mostly from a learned potential's proposal. Each element's binding energies are tied to one measured line, so the functionals' agreement on their size shows little, and it's their changes between members that test them. The runs have a frozen core, and on our test molecules r²SCAN's 2p shifts of Al, Si, P and S were on average 6 to 7% larger than all-electron PySCF's, by up to 0.6 eV, and some metals' were off by as large a share or more. A small shift whose initial- and final-state parts nearly cancel can be off by a larger one. A member with unlike atoms of an element gives the sort that its note names. Unless the quantity names an element, that atom can be of another element from one member to the next, as the one that binds comes first. Outside metals each face has its own zero, its vacuum level, so a change of binding energy between faces includes that of their potentials, and spectra wouldn't show it as it stands. Members can differ in their site and coverage, and their own records have the known errors."], "members": [{"member": "bare Al(111)", "note": "1s of C in C2H5, bonded to 3 H and C; counted from free ZnEt2's C bonded to 3 H and C; its sort is unchecked against measurements", "r²SCAN": -1.93, "RPBE": -1.95, "PBEsol": -1.9}, {"member": "bare Cu(111)", "note": "1s of C in C2H5, bonded to 3 H and C; counted from free ZnEt2's C bonded to 3 H and C; its sort is unchecked against measurements", "r²SCAN": -1.18, "RPBE": -1.33, "PBEsol": -1.17}, {"member": "bare Rh(111)", "note": "1s of C in C2H5, bonded to 3 H and C; counted from free ZnEt2's C bonded to 3 H and C; its sort is unchecked against measurements", "r²SCAN": -1.11, "RPBE": -1.23, "PBEsol": -1.05}, {"member": "bare Ta(110)", "note": "1s of C in C2H5, bonded to 3 H and C, and to Ta of the surface; counted from free ZnEt2's C bonded to 3 H and C; its sort is unchecked against measurements", "r²SCAN": -0.51, "RPBE": -0.69, "PBEsol": -0.56}, {"member": "bare W(110)", "note": "1s of C in C2H5, bonded to 3 H and C, and to W of the surface; counted from free ZnEt2's C bonded to 3 H and C; its sort is unchecked against measurements", "r²SCAN": -0.49, "RPBE": -0.67, "PBEsol": -0.52}, {"member": "bare Ir(111)", "note": "1s of C in C2H5, bonded to 3 H and C; counted from free ZnEt2's C bonded to 3 H and C; its sort is unchecked against measurements", "r²SCAN": -1.35, "RPBE": -1.45, "PBEsol": -1.3}], "agreement": {"margin": 0.1, "all methods": {"on_each_member's_sign": {"agree": 6, "disagree": 0}, "on_each_pair's_order": {"agree": 13, "disagree": 0, "too_close_to_tell": 2}}, "RPBE against r²SCAN": {"on_each_member's_sign": {"agree": 6, "disagree": 0}, "on_each_pair's_order": {"agree": 13, "disagree": 0, "too_close_to_tell": 2}, "mean_difference": -0.125, "mean_absolute_difference_as_percent_of_the_mean_size": 11.4, "mean_absolute_difference_in_changes_between_members_as_percent_of_their_mean_size": 10.9}, "PBEsol against r²SCAN": {"on_each_member's_sign": {"agree": 6, "disagree": 0}, "on_each_pair's_order": {"agree": 13, "disagree": 0, "too_close_to_tell": 2}, "mean_difference": 0.0117, "mean_absolute_difference_as_percent_of_the_mean_size": 3.5, "mean_absolute_difference_in_changes_between_members_as_percent_of_their_mean_size": 8.3}}}, {"quantity": "shift from the substrate's own line, of a surface atom that the species has changed, in eV", "methods_and_checks": ["Plane-wave PAW DFT in VASP 6.6.1, as the difference of total energies with and without a core hole, corrected on a surface for the hole's periodic images. Each functional takes the same structure, which r²SCAN+rVV10 in our DFT code relaxed, mostly from a learned potential's proposal. Each element's binding energies are tied to one measured line, so the functionals' agreement on their size shows little, and it's their changes between members that test them. The runs have a frozen core, and on our test molecules r²SCAN's 2p shifts of Al, Si, P and S were on average 6 to 7% larger than all-electron PySCF's, by up to 0.6 eV, and some metals' were off by as large a share or more. A small shift whose initial- and final-state parts nearly cancel can be off by a larger one. A member with unlike atoms of an element gives the sort that its note names. Unless the quantity names an element, that atom can be of another element from one member to the next, as the one that binds comes first. Outside metals each face has its own zero, its vacuum level, so a change of binding energy between faces includes that of their potentials, and spectra wouldn't show it as it stands. Members can differ in their site and coverage, and their own records have the known errors."], "members": [{"member": "bare Al(111)", "note": "2p3/2 of surface Al bonded to 6 Al, and to C of the species; its sort is unchecked against measurements", "r²SCAN": -0.14, "RPBE": -0.08, "PBEsol": -0.07}, {"member": "bare Cu(111)", "note": "2p3/2 of surface Cu bonded to 9 Cu, and to C of the species; its sort is unchecked against measurements", "r²SCAN": -0.18, "RPBE": -0.18, "PBEsol": -0.17}, {"member": "bare Rh(111)", "note": "3d5/2 of surface Rh bonded to 9 Rh, and to C of the species; its sort is unchecked against measurements", "r²SCAN": -0.15, "RPBE": -0.18, "PBEsol": -0.19}, {"member": "bare Ta(110)", "note": "4f7/2 of surface Ta bonded to H and 10 Ta, and to 2 C of the species; its sort is unchecked against measurements", "r²SCAN": 0.56, "RPBE": 0.53, "PBEsol": 0.53}, {"member": "bare W(110)", "note": "4f7/2 of surface W bonded to H and 10 W, and to 2 C of the species; its sort is unchecked against measurements", "r²SCAN": -0.04, "RPBE": -0.03, "PBEsol": -0.03}, {"member": "bare Ir(111)", "note": "4f7/2 of surface Ir bonded to 9 Ir, and to C of the species; its sort is unchecked against measurements", "r²SCAN": -0.33, "RPBE": -0.32, "PBEsol": -0.32}], "agreement": {"margin": 0.1, "all methods": {"on_each_member's_sign": {"agree": 4, "disagree": 0, "too_close_to_tell": 2}, "on_each_pair's_order": {"agree": 11, "disagree": 0, "too_close_to_tell": 4}}, "RPBE against r²SCAN": {"on_each_member's_sign": {"agree": 4, "disagree": 0, "too_close_to_tell": 2}, "on_each_pair's_order": {"agree": 11, "disagree": 0, "too_close_to_tell": 4}, "mean_difference": 0.00333, "mean_absolute_difference_as_percent_of_the_mean_size": 10.0, "mean_absolute_difference_in_changes_between_members_as_percent_of_their_mean_size": 11.9}, "PBEsol against r²SCAN": {"on_each_member's_sign": {"agree": 4, "disagree": 0, "too_close_to_tell": 2}, "on_each_pair's_order": {"agree": 11, "disagree": 0, "too_close_to_tell": 4}, "mean_difference": 0.005, "mean_absolute_difference_as_percent_of_the_mean_size": 12.1, "mean_absolute_difference_in_changes_between_members_as_percent_of_their_mean_size": 13.7}}}]}